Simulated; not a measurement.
{"formula": "Rb2PtCl2F4", "space_group": "I4/mmm", "property": "effective masses", "method": {"name": "r²SCAN without spin–orbit coupling or phonons, as the bare bands' conductivity masses, averaged over each edge's carriers at 300 K", "program": "The DFT code and BoltzTraP2 26.3.1"}, "notes": ["A carrier's mass is the harmonic mean over directions.", "The distance to the next band is the least at one k-point, among the states within 0.1 eV of the edge.", "Spin–orbit coupling on its heavy atoms can change the masses markedly.", "Spin–orbit coupling splits a degenerate valence top, and can make the holes' density-of-states mass lighter.", "Coordinates of k are in the reciprocal axes of the conventional cell.", "The remaining notes are on the crystal's structure and ground state.", "In our tests on compounds of Rh, Ir, Pd, Pt or Au with oxygen or a halogen, the gap in r²SCAN was typically 30 to 50% narrower than HSE06's, which may itself be too wide.", "With spin–orbit coupling a gap in r²SCAN is usually too narrow, so it needn't be nearer the real one than the gap without."], "caution": "Some of these results are doubtful; see the notes after them.", "values": {"electron_mass_mₑ": 0.84, "electron_masses_by_direction_mₑ": {"in the ab plane": 2.6, "along c": 0.35}, "electron_density_of_states_mass_mₑ": 1.3, "effective_density_of_conduction_states_at_300_K_per_cm3": 3.6e+19, "conduction_bottom_at": "zone-boundary point k = (0, 0, 1)", "distance_to_the_next_conduction_band_eV": 0.97, "hole_mass_mₑ": 3.1, "hole_masses_by_direction_mₑ": {"in the ab plane": 3.8, "along c": 2.3}, "hole_density_of_states_mass_mₑ": 5.5, "effective_density_of_valence_states_at_300_K_per_cm3": 3.2e+20, "valence_top_at": "zone-boundary point k = (0, 0, 1)", "distance_to_the_next_valence_band_eV": 0.0}, "structure": {"cell": {"a": 6.714, "c": 8.211}, "sites": [["Rb", "4d", 0, 0.5, 0.25], ["Pt", "2a", 0, 0, 0], ["Cl", "4e", 0, 0, 0.2814], ["F", "8h", 0.206, 0.206, 0]], "relaxed_in": "r²SCAN", "starting_structure": "a calculated one, made by putting other elements into a structure from the Materials Project or the Crystallography Open Database and relaxing it with the learned potential PET-OMat"}, "ground_state": {"method": "r²SCAN", "program": "dft", "energy_above_hull_meV_per_atom": 27, "magnetic_order": "none"}, "notes_on_the_results": {"notes": ["Two bands meet at the valence top, to within 5 meV."], "on_the_method": {"known_error": "We have no test on bands as narrow as its holes', whose masses depend strongly on the functional, and whose real carriers often hop as small polarons."}}, "run_times": {"this_property": ["r²SCAN single point with band energies, 2 runs (9 atoms, 75 k-points): 9 s (bands at 40 k-points) and 14 s (bands at 88 k-points) on 4 vCPUs (Intel Xeon).", "r²SCAN single point with band energies, 4 runs (9 atoms, 75 k-points): from 11 s to 24 s (both of those: bands at 320 k-points) on 16 vCPUs (Intel Xeon), summing to 75 s.", "BoltzTraP2, band interpolation and Boltzmann transport (9 atoms, 4 bands, 553 irreducible k-points): 19 s on 4 vCPUs (AMD EPYC).", "Together these used 23 vCPU-minutes."]}}